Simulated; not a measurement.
{"formula": "ReN2", "space_group": "P2_1/c", "property": "orbital make-up of the electronic states", "method": {"name": "r²SCAN, with Löwdin's projections of the states", "program": "our DFT code", "known_error": "In our tests on 61 crystals, our DFT code and VASP agreed within 0.05 eV on a centre and 1 point on a share nine times in ten, but another choice of orbitals often changes a share by 10 to 60% of itself, and typically moves a centre by 0.1 eV, or by 0.3 for an early metal's d and 0.7 for a metal's p."}, "notes": ["Our DFT code projects the states on free atoms' orbitals, made orthogonal by Löwdin's method, and our own script averages over energy, so counts and shares are approximate.", "A shell's centre is the mean energy of the middle 80% of its filled states, over all its element's atoms, and its marks are the means around their 10% and 90% points. Its count includes its share of the bonds, so a formally empty shell has one too.", "What a shell has below the lowest energy that is counted, as in the 2s bands of N, O and F, is left out, so its count can be short.", "Energies are from the Fermi level, and states are counted down to −12 eV. A shell may have gaps between its marks, so its centre is a mean and needn't be a level. Weight in a distant band can pull a mark far out, and the centre too.", "Densities of states are of both spins, and are converged to about 5%, except beside narrow peaks and in dips. Those at the Fermi level are averaged over about 0.1 eV, so beside a steep edge they take in its tail.", "The rest of the states lies in shells that aren't named, such as most elements' outer s, or in no orbital, as between the atoms. Most metals' empty p shells aren't projected on, so their neighbours' counts and shares take in part of that weight.", "These states are calculated without spin–orbit coupling, which would split Re 5d."], "caution": "The crystal's structure or ground state is in some doubt; see the notes after the results.", "values": {"filled_shells": {"Re 5d": {"electrons_per_atom": 4.7, "centre_eV": -4.06, "lower_mark_eV": -8.2, "upper_mark_eV": -0.9}, "N 2p": {"electrons_per_atom": 3.8, "centre_eV": -5.16, "lower_mark_eV": -8.7, "upper_mark_eV": -1.6}}, "states_at_the_fermi_level_per_eV_per_atom": 0.033, "mean_states_per_eV_per_atom_in_ranges_from_the_fermi_level": {"−1.5 to 0 eV": 0.4, "−0.3 to 0 eV": 0.072, "0 to 0.3 eV": 0.021, "0 to 1.5 eV": 0.09}, "shares_at_the_fermi_level_percent": {"Re 5d": 52, "N 2p": 42, "the rest": 6}, "states_at_the_fermi_level_per_eV_per_atom_of_its_element": {"Re 5d": 0.051, "N 2p": 0.021}}, "structure": {"cell": {"a": 3.622, "b": 6.421, "c": 4.962, "beta": 111.47}, "sites": [["Re", "4e", 0.1459, 0.1602, 0.3006], ["N", "4e", 0.2446, 0.6403, 0.9833], ["N", "4e", 0.3106, 0.0374, 0.9701]], "relaxed_in": "r²SCAN", "starting_structure": "a calculated one from the Open Quantum Materials Database"}, "ground_state": {"method": "r²SCAN", "program": "our DFT code", "energy_above_hull_meV_per_atom": 89, "magnetic_order": "none"}, "notes_on_the_results": {"notes": ["Within 1.5 eV of the Fermi level the density of states, per eV and atom and averaged over about 0.1 eV, is highest (0.65) at −0.75 eV. Within 1.5 eV of the Fermi level it is lowest (0.020) at +0.10 eV.", "The remaining notes are on the crystal's structure and ground state.", "The ground state's bands, in r²SCAN, touch or overlap only slightly, and that functional can close a real gap."]}, "run_times": {"this_property": ["Our DFT code, r²SCAN single point with density of states (12 atoms, 528 k-points, 2,660-point k-mesh for the density of states): 31 s on 16 vCPUs (AMD EPYC)."]}}